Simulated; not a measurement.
{"formula": "TlPaI6", "space_group": "C2/m", "property": "refractive index and optical absorption", "method": {"name": "r²SCAN+rVV10 by independent particles, moved to HSE06's gap, without excitons, local fields, phonons or spin–orbit coupling", "program": "dft", "known_error": "In our tests on 54 crystals with direct gaps over 1.2 eV, it missed the refractive index measured below the gap by 3% on average, while Abbe numbers were about a quarter too high, and absorption near the edge was often only half the measured."}, "notes": ["The onsets share the error of HSE06's gap. In our three tests on gaps that end in an empty f level, HSE06 without spin–orbit coupling lay 0 to 1.1 eV above the measured optical gap.", "In our tests on five halides of Tl or Pb, HSE06's gap with the coupling was 0.4 to 1.0 eV narrower than the measured one.", "Coordinates of k are in the reciprocal axes of the conventional cell.", "The remaining notes are on the crystal's structure and ground state.", "Few compounds of Pa have been made, so a missing competing phase is likelier than usual.", "Where empty 5f levels set the gap, that in r²SCAN+rVV10 can be far narrower than a hybrid functional's, and we haven't tested it against measurement.", "With spin–orbit coupling a gap in r²SCAN+rVV10 is usually too narrow, so it needn't be nearer the real one than the gap without."], "caution": "Some of these results are doubtful; see the notes after them.", "structure": {"cell": {"a": 8.142, "b": 12.354, "c": 7.605, "beta": 106.33}, "sites": [["Tl", "2a", 0, 0, 0], ["Pa", "2d", 0, 0.5, 0.5], ["I", "4i", 0.2391, 0, 0.6973], ["I", "8j", 0.1906, 0.3299, 0.7459]], "relaxed_in": "r²SCAN+rVV10", "starting_structure": "a calculated one from the Alexandria database"}, "values": {"refractive_index_at_long_wavelengths": 2.19, "electronic_permittivity": 4.81, "refractive_index_at_589_nm": 2.39, "refractive_index_at_589_nm_by_polarisation": {"along b": 2.33, "at 3° from c": 2.38, "nearly perpendicular to the bc plane": 2.45}, "birefringence_at_long_wavelengths": 0.084, "birefringence_at_589_nm": 0.126, "abbe_number": null, "onset_of_direct_absorption_at_1_per_μm_eV": 2.69, "onset_above_band_gap_eV": 0.32, "onset_of_direct_absorption_at_10_per_μm_eV": 2.82, "direct_absorption_at_589_nm_per_μm": 0, "efficiency_of_an_ideal_solar_cell_0.5_μm_thick_by_direct_absorption_percent": 8.3}, "ground_state": {"method": "r²SCAN+rVV10", "program": "dft", "energy_above_hull_meV_per_atom": 0, "magnetic_order": "none"}, "notes_on_the_results": {"notes": ["Every transition is moved up by 0.95 eV, which makes the least direct gap 2.47 eV, as in HSE06. The band gap in HSE06 is 2.38 eV, and without phonons nothing is absorbed between the two.", "The transition across r²SCAN+rVV10's least direct gap, at a point near k = (0, 0.33, 0.5), is forbidden or nearly so: its Kane energy 2|p|²/m is under 0.01 eV. The first transition at that point whose mean Kane energy is 1 eV or more lies 1.91 eV higher.", "The polarisations' onsets lie close together: their spread, from where one reaches 1 per μm to where all do, is 0.07 eV.", "Up to 9 eV, the mean ε₂, smoothed by 0.1 eV, has peaks of 4.2 at 3.2 eV and 7.0 at 5.5 eV.", "The mean index rises by 0.2654 from 656 to 486 nm, for an Abbe number of 5.2, which doesn't count, since the crystal absorbs at or near those wavelengths.", "Sunlight (AM1.5G) offers 7.8 mA/cm² above the band gap of 2.38 eV, of which a film 500 nm thick on a mirror, with no reflection at its front, absorbs 4.4 by direct transitions. With only the radiative loss of a perfect absorber with that gap, a film's efficiency would be 8.3%.", "Local fields would lower the index and the absorption most for light polarised perpendicular to its layers. In our tests on four layered semiconductors, that index less the one within the layers was 0.2 to 0.6 too high, so a large birefringence may be half the real one, and a small one many times too small or of the wrong sign. If p, d or f levels of Tl, Pa and I form a band edge, spin–orbit coupling mixes them, which can brighten a weak or forbidden transition, though not one that parity forbids. r²SCAN+rVV10 misplaces the f levels of Pa, so the transitions from or to them are unreliable.", "Spin–orbit coupling, which is left out, narrows the least direct gap by 0.22 eV, and may move the onsets by as much."]}, "run_times": {"this_property": ["HSE06 single point with band energies (8 atoms, 3×3×3 k-mesh, bands at 7 k-points): 1.7 min on 16 vCPUs (AMD EPYC).", "r²SCAN+rVV10 single point with independent-particle optics (8 atoms, 45 k-points, 137 bands, k·p interpolation between the k-points): 58 s on 4 vCPUs (AMD EPYC).", "r²SCAN+rVV10 single point with independent-particle optics (8 atoms, 45 k-points, 1 k-point for the optics, 32 empty bands): 30 s on 4 vCPUs (AMD EPYC).", "Together these used 33 vCPU-minutes."]}}